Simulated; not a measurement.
{"formula": "Ru3PdGa4", "space_group": "Pmmm", "property": "orbital make-up of the electronic states", "method": {"name": "r²SCAN, with Löwdin's projections of the states", "program": "our DFT code", "known_error": "In our tests on 61 crystals, our DFT code and VASP agreed within 0.05 eV on a centre and 1 point on a share nine times in ten, but another choice of orbitals often changes a share by 10 to 60% of itself, and typically moves a centre by 0.1 eV, or by 0.3 for an early metal's d and 0.7 for a metal's p."}, "notes": ["Our DFT code projects the states on free atoms' orbitals, made orthogonal by Löwdin's method, and our own script averages over energy, so counts and shares are approximate.", "A shell's centre is the mean energy of the middle 80% of its filled states, over all its element's atoms, and its marks are the means around their 10% and 90% points. Its count includes its share of the bonds, so a formally empty shell has one too.", "Energies are from the Fermi level, and states are counted down to −12 eV, or −17 for Ga 4s and Ga 4p. A shell may have gaps between its marks, so its centre is a mean and needn't be a level. Weight in a distant band can pull a mark far out, and the centre too.", "Densities of states are of both spins, and are converged to about 5%, except beside narrow peaks and in dips. Those at the Fermi level are averaged over about 0.1 eV, so beside a steep edge they take in its tail.", "The rest of the states lies in shells that aren't named, such as most elements' outer s, or in no orbital, as between the atoms. Most metals' empty p shells aren't projected on, so their neighbours' counts and shares take in part of that weight."], "structure": {"cell": {"a": 3.06, "b": 4.209, "c": 8.483}, "sites": [["Ru", "1a", 0, 0, 0], ["Ru", "2r", 0, 0.5, 0.2582], ["Pd", "1c", 0, 0, 0.5], ["Ga", "1f", 0.5, 0.5, 0], ["Ga", "1h", 0.5, 0.5, 0.5], ["Ga", "2s", 0.5, 0, 0.2408]], "relaxed_in": "r²SCAN", "starting_structure": "a calculated one from the Alexandria database"}, "values": {"filled_shells": {"Ru 4d": {"electrons_per_atom": 7.5, "centre_eV": -2.1, "lower_mark_eV": -5.1, "upper_mark_eV": -0.5}, "Pd 4d": {"electrons_per_atom": 9.3, "centre_eV": -3.69, "lower_mark_eV": -5.8, "upper_mark_eV": -1.7}, "Ga 4s": {"electrons_per_atom": 0.9, "centre_eV": -7.58, "lower_mark_eV": -9.7, "upper_mark_eV": -4.3}, "Ga 4p": {"electrons_per_atom": 2.0, "centre_eV": -4.15, "lower_mark_eV": -8.2, "upper_mark_eV": -1.2}}, "states_at_the_fermi_level_per_eV_per_atom": 0.31, "mean_states_per_eV_per_atom_in_ranges_from_the_fermi_level": {"−1.5 to 0 eV": 0.91, "−0.3 to 0 eV": 0.57, "0 to 0.3 eV": 0.26, "0 to 1.5 eV": 0.28}, "shares_at_the_fermi_level_percent": {"Ru 4d": 68, "Ga 4p": 18, "Pd 4d": 4, "Ga 4s": 4, "the rest": 6}, "states_at_the_fermi_level_per_eV_per_atom_of_its_element": {"Ru 4d": 0.57, "Pd 4d": 0.096, "Ga 4s": 0.024, "Ga 4p": 0.11}}, "ground_state": {"method": "r²SCAN", "program": "our DFT code", "energy_above_hull_meV_per_atom": 2, "magnetic_order": "none"}, "notes_on_the_results": {"notes": ["Within 1.5 eV of the Fermi level the density of states, per eV and atom and averaged over about 0.1 eV, is highest (1.09) at −0.80 eV. Within 1.5 eV of the Fermi level it is lowest (0.18) at +0.75 eV."]}, "run_times": {"this_property": ["Our DFT code, r²SCAN single point with density of states (8 atoms, 540 k-points, 2,688-point k-mesh for the density of states): 26 s on 16 vCPUs (AMD EPYC)."]}}